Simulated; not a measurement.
{"formula": "Zn3BeS4", "space_group": "I-42m", "property": "lattice thermal conductivity", "of": {"temperature_K": 600}, "method": {"name": "the phonons' Boltzmann equation with three-phonon, four-phonon and isotope scattering, and wave-like tunnelling between branches, on forces from r²SCAN", "program": "The DFT code, phono3py 4.13 and FourPhonon 1.3, with our own scripts for the force constants", "known_error": "In our test of r²SCAN near 300 K on 44 crystals that are bonded in three dimensions, it lay typically 13% above single crystals' measured values and 50% above polycrystals', and one in ten was off by a factor of 2."}, "notes": ["Zn and Be are ordered here on sites with like surroundings, over which a real sample may mix them at random. The conductivity is the ordered model's. Scattering by disorder is left out, so the disordered alloy's may be several times lower, above all where it mixes unlike masses.", "The conductivity is a mean over directions, for the perfect lattice as it is at 0 K, whether or not that survives to this temperature.", "The force constants were fitted to the forces in 140 randomly displaced supercells, with Born charges found by perturbation theory with r²SCAN.", "The strongest bonds set the cubic forces' share, which says little of a loosely held atom.", "The carriers' medians are weighted by the heat that each mode carries, and that of the free path needn't be the product of the other two. These medians follow whichever modes still carry the heat, so more scattering can raise them.", "Branches are counted from the lowest at each wavevector.", "The phonons' mesh has 1,210 wavevectors, and a listed mode's share of the heat is that of all its equivalent wavevectors together. The modes nearest Γ also stand for the longer waves that the mesh misses, so their shares, and those of the lowest frequencies, depend on the mesh. The four-phonon rates are sampled at random, so the lifetime and share of a mode that is scattered mostly that way can be far off.", "Tunnelling between branches is in the conductivity, and is left out of the shares of the heat and of the medians.", "The grains' walls are taken to scatter every phonon. The values by axis within one grain have the bulk crystal's tunnelling.", "An element's sites are numbered in the order in which the structure lists them.", "Wavevectors q are in the reciprocal axes of the conventional cell.", "The remaining notes are on the crystal's structure and ground state.", "The gap in r²SCAN is typically 20 to 30% too narrow, by our tests."], "values": {"conductivity_W_per_m_K": 8.2, "conductivity_by_axis_W_per_m_K": {"a": 8.1, "b": 8.1, "c": 8.5}, "isotopically_pure_conductivity_W_per_m_K": 8.4, "conductivity_in_100_nm_grains_W_per_m_K": 3.9, "conductivity_by_axis_within_one_100_nm_grain_W_per_m_K": {"a": 4.0, "b": 4.0, "c": 3.7}, "frequency_below_which_heat_is_carried_in_100_nm_grains_cm-1": {"50%": 70, "90%": 121}, "percent_of_heat_by_the_lowest_three_branches_in_100_nm_grains": 80, "lattice_thermal_diffusivity_mm2_per_s": 3.7, "isochoric_heat_capacity_MJ_per_m3_K": 2.19, "heat_carriers": {"median_free_path_nm": 100, "median_speed_km_per_s": 3.2, "median_lifetime_ps": 29, "percent_of_heat_capacity_that_carries_half_the_heat": 0.39}, "frequency_below_which_heat_is_carried_cm-1": {"50%": 49, "90%": 95}, "percent_of_heat_by_frequency_cm-1": {"0 to 40": 39, "40 to 60": 22, "60 to 80": 21, "80 to 100": 9, "100 to 120": 4, "over 120": 5}, "percent_of_heat_by_branch": {"1": 34, "2": 27, "3": 30, "4": 2, "5": 2, "6": 2, "7 to 24": 4}, "modes_that_carry_the_most_heat": [{"branch": 3, "at": "q = (1/11, 0, 0)", "equivalent_wavevectors": 4, "frequency_cm-1": 32, "speed_km_per_s": 5.5, "lifetime_ps": 110, "percent_of_heat": 7.2}, {"branch": 3, "at": "q = (1/11, 0, 1/5)", "equivalent_wavevectors": 8, "frequency_cm-1": 52, "speed_km_per_s": 5.8, "lifetime_ps": 43, "percent_of_heat": 5.3}, {"branch": 1, "at": "q = (1/11, 0, 1/5)", "equivalent_wavevectors": 8, "frequency_cm-1": 23, "speed_km_per_s": 2.6, "lifetime_ps": 160, "percent_of_heat": 4.3}, {"branch": 2, "at": "q = (1/11, 0, 0)", "equivalent_wavevectors": 4, "frequency_cm-1": 21, "speed_km_per_s": 3.6, "lifetime_ps": 140, "percent_of_heat": 3.7}, {"branch": 1, "at": "q = (1/11, 0, 0)", "equivalent_wavevectors": 4, "frequency_cm-1": 21, "speed_km_per_s": 3.6, "lifetime_ps": 120, "percent_of_heat": 3.2}, {"branch": 3, "at": "q = (0, 0, 1/5)", "equivalent_wavevectors": 2, "frequency_cm-1": 36, "speed_km_per_s": 5.5, "lifetime_ps": 89, "percent_of_heat": 3.2}, {"branch": 1, "at": "q = (0, 0, 1/5)", "equivalent_wavevectors": 2, "frequency_cm-1": 23, "speed_km_per_s": 3.5, "lifetime_ps": 180, "percent_of_heat": 2.7}, {"branch": 2, "at": "q = (0, 0, 1/5)", "equivalent_wavevectors": 2, "frequency_cm-1": 23, "speed_km_per_s": 3.5, "lifetime_ps": 180, "percent_of_heat": 2.7}], "heat_capacity_weighted_anharmonic_linewidth_percent_of_frequency": 2.0, "cubic_forces_at_classical_thermal_displacements_percent_of_harmonic": 26, "four_phonon_percent_of_heat_carrying_phonons_scattering": 18, "tunnelling_percent_of_conductivity": 2}, "structure": {"cell": {"a": 5.262, "c": 10.485}, "sites": [["Zn", "2a", 0, 0, 0], ["Zn", "4d", 0, 0.5, 0.25], ["Be", "2b", 0, 0, 0.5], ["S", "8i", 0.2329, 0.2329, 0.382]], "relaxed_in": "r²SCAN", "starting_structure": "a calculated one from the Alexandria database"}, "ground_state": {"method": "r²SCAN", "program": "dft", "energy_above_hull_meV_per_atom": 12, "magnetic_order": "none"}, "notes_on_the_results": {"notes": ["The conductivity would be 24% higher without four-phonon scattering, and unchanged in the relaxation-time approximation.", "Our own correction for the longest sound waves, which phono3py's mesh samples poorly, gives 17% of the conductivity.", "Tunnelling isn't calculated again for the mean values without four-phonon scattering, with one isotope of each element and in grains, but is held at 0.17 W/(m K).", "By the fitted force constants, the lowest optical mode at Γ is 105 cm⁻¹, moving the atoms mostly perpendicular to c, with 82% of its kinetic energy on Zn (46% on Zn1 and 36% on Zn2) and 18% on S; and the lowest mode of the waves that double the cell, at q = (1/2, 1/2, 0), is 78 cm⁻¹, moving the atoms mostly perpendicular to c, with 77% of its kinetic energy on Zn (77% on Zn2) and 23% on S.", "A separate calculation of its harmonic spectrum, by frozen waves, found no imaginary mode at its own wavevectors."]}, "run_times": {"this_property": ["Drawing of randomly displaced supercells: 2 s on 4 vCPUs (AMD EPYC).", "r²SCAN single point, 70 runs: from 5 s (24 atoms, 32 k-points) to 18 s (40 atoms, 12 k-points) on 16 vCPUs, summing to 10 min.", "r²SCAN single point, 74 runs: from 11 s (24 atoms, 18 k-points) to 27 s (32 atoms, 12 k-points) on 4 vCPUs (AMD EPYC), summing to 21 min.", "r²SCAN DFPT permittivity and Born charges with their ground state (8 atoms, 75 k-points, further k-points of its own for the field's response): 20 s on 4 vCPUs (Intel Xeon).", "phono3py and FourPhonon, phonon Boltzmann transport with three-phonon scattering and randomly sampled four-phonon processes, after a fit of force constants to given forces (8 atoms, 1,210 three-phonon q-points): 2.4 min on 16 vCPUs (Intel Xeon).", "Together these used 4.8 vCPU-hours."]}}